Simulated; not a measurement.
{"title": "A matched pair for the selective deposition of Ru: Ru(EtCp)(NC₄H₄), with no inhibitor, on Ru(0001) and on Ta₂O₅", "precursor": "Ru(EtCp)(NC₄H₄) [(ethylcyclopentadienyl)(pyrrolyl)ruthenium]", "co-reactant": "H₂ [hydrogen]", "series": ["Selective deposition: each precursor, with no inhibitor, on two surfaces. The first is bare Ru(0001), and the second is amorphous Ta₂O₅ with 4.7 OH per nm²", "Selective deposition: Ru(EtCp)(NC₄H₄) [(ethylcyclopentadienyl)(pyrrolyl)ruthenium], with no inhibitor, on two surfaces. The first is bare Ru(0001), and the second is each member in turn"], "method": "Plane-wave PAW DFT, on periodic slabs. Learned potentials quenched any glass and proposed the poses and paths, and r²SCAN+rVV10 refined the lowest, so it gives the structures, bond lengths and charges. The other functionals' energies are single points on those structures, with hybrids only where the slab has a gap. A lower pose or path may exist, and only a few sorts of first reaction were searched.", "known_errors": "Such calculations failed our test of whether they predict a measured selectivity. A kinetic rule, which we fixed beforehand, turned their energies into a call of growth on one surface, on the other, or with no selectivity. It was right for 22 of 50 published cases (44%), where always saying “no selectivity” is right for 25. Of the 25 selective cases it got 6 and had 3 backwards, and it called 9 of the other 25 selective. Where all the functionals agreed it was right for 19 of 38. On 24 further cases it got 11, as does that same guess. This tests the slabs, the energies and that rule together, and says nothing of any one energy's accuracy. The simpler comparisons of rates that are given here weren't tested themselves, and neither they nor the methods' agreement should be read as a forecast of whether or where a film grows. Each surface is one small, ideal patch, which is taken to stay as it is. A rate is that of the most reactive site that was found, however scarce, so a face with few such sites can seem as reactive as one with many. Steps, grain boundaries, dirt, later reactions, the precursor's decomposition in the gas and the growth of nuclei are left out, so a ratio of first steps' rates isn't a film's selectivity. This method's transition states missed our check against measurements: r²SCAN+rVV10 put 18 of 19, mostly of small molecules on silicon and metals, lower against the gas than experiments do, and was off by 0.38 eV on average (76% of their mean size, or 3.7 decades in a rate at 250 °C), and rev-vdW-DF2 by 0.30 eV (59%). A second check judged r²SCAN+rVV10's mean errors by pass marks that we fixed beforehand. Its measurements are mostly of small molecules, and its desorptions mostly of weakly bound ones, near 200 K. The 55 free-energy barriers to desorption from metals were 22% off, mostly too high, which passes, but is no better than guessing one value for all (rev-vdW-DF2 was 30% off, mostly too low, and misses). Without Au and Ag r²SCAN+rVV10's error is 32%, which would miss. The 31 on bare oxides and graphite were 18% off, which passes (rev-vdW-DF2 was 29% off, and misses). The 20 prefactors of desorption were 1.5 decades off, mostly too high, which only just passes, but is no better than guessing one value for all. The 16 free-energy barriers to a first reaction on metals were 26% off, mostly too low, which misses (rev-vdW-DF2 was 26% off, mostly too low, and misses). The 14 free-energy barriers to a layer's decomposition on metals were 51% off, mostly too high, which misses, and is no better than guessing one value for all (rev-vdW-DF2 was 50% off, and misses). The worst was four times too high, in a perfect layer that left its fragments no free site, and 3 more layers gave no value. The 10 chances that a precursor reacts at a collision were 4.2 decades off, too high in 8, which misses, and is no better than guessing one value for all (rev-vdW-DF2 was 4.0 decades off, too high in 8, and misses). About half of those references are our estimates from the dose that saturates a face, whereas the calculation is for its best site. The 12 chances that H₂ or CH₄ reacts at a collision with a metal were 1.6 decades off, too high in 12, which passes (rev-vdW-DF2 was 1.0 decades off, too high in 10, and passes). The 43 full layers' densities were 27% off, which misses. On metals the outcome was right for 42 of 43 molecules that react on heating, and 18 of 27 that leave whole, which misses. Another 5 of its slowest cases hadn't ended. No rate was checked for a precursor of Mo, Ru or Hf, on a native oxide, or for any precursor on a layer. The Ta₂O₅ slab isn't in its lowest form. The values here count from the slab as it was prepared, unless they say otherwise.", "definitions": "Energies are electronic ones, in eV, with no zero-point term. A binding energy, a top and a reaction energy count from the surface and the molecule apart, and are negative where they lie lower. A reaction's top is its highest saddle, or what stands in for one, and its products may lie higher still. Its barrier is that top above the whole molecule's bound state, as it's given. No barrier was searched between that state and the gas or a path's start, so the desorption barrier is taken as the binding's size. A reaction's values are those of the site where its path was followed, and its product may lie lower at another. A table of the fastest reaction's rates takes each method's own fastest at each temperature. A star marks what is bound to the surface, and ·H a molecule or ligand that has taken up a hydrogen.", "rates": {"about": "Rates are by transition-state theory, from each named method's energies on r²SCAN+rVV10's structures, with a value for each temperature. The spread is the range of the methods' logarithms. rev-vdW-DF2 and optB88-vdW are close kin, so their agreement shows little. Gases are ideal, with their translation, rigid rotation, symmetry number and spin. Calculated vibrations are r²SCAN+rVV10's harmonic ones, of the whole molecule and of the surface's light atoms that it engages. A small imaginary one counts as real, and any under 50 cm⁻¹ is raised to that. Estimated vibrations come from a rule of ours, which turns a gas's rigid motions into soft vibrations and is fitted to calculated ones, so their prefactors are only typical ones. On 919 calculated states, most of them outside that fit, it misses the free energy's thermal part by 12% on average (about 13-fold in a rate at 280 °C), and by far more with bulky ligands, so it's shifted to match a like calculated state where there is one. Where H₂ meets a precursor's fragment, the estimate for a top or an added product is instead the median of the like calculated ones, which misses those by 7% on average. Every site is taken to cover 0.2 nm², to match the calculated one, to ignore its neighbours and to trap each molecule that strikes it while it's empty. Desorption follows from that by detailed balance. “At once” marks a constant over kT/h, about 10¹³ s⁻¹, where this theory fails and no spread is given. A reaction's rate is how fast an unreacted site is converted for good, if that were its only reaction. A product can fall back until its by-product leaves, or until a further step uses it up, which is assumed to take a second. Only the time that a site spends unreacted is counted, so a rate can exceed that step's. An H atom that splits off an arriving molecule on a metal is assumed not to return. The rate includes the wait for a molecule, so it can't exceed the collisions, and methods that all reach that limit may still differ on the barrier. Tunnelling, other conformers and a weakly bound molecule's free gliding are left out, so the spread isn't the whole error. These are single steps on an ideal face, and not rates of growth.", "celsius": [150, 250, 350], "pressures_Pa": {"precursor": 10, "co-reactant": 100}}, "surfaces": {"Ru(0001)": {"is": "bare Ru(0001)", "work_function_eV": {"r²SCAN+rVV10": 5.15}}, "Ta₂O₅": {"is": "amorphous Ta₂O₅ with 4.7 OH per nm²", "note": "This is one patch of 1.3 nm² of one glass, whose sites differ from each other and from other patches'.", "slab's_band_edges_from_the_vacuum_eV": {"r²SCAN+rVV10": {"highest_filled": -6.63, "lowest_empty": -2.87}, "HSE06-D3(BJ)": {"highest_filled": -7.41, "lowest_empty": -2.54}}}}, "precursor_on_the_clean_surfaces": {"Ru(0001)": {"cell": "1.01 nm², 64 atoms before the gas, 3×3 k-points and 510 eV", "doubts": ["Some of these results are doubtful; see the notes after them."], "whole_molecule": {"held_by": "3 bonds between its Ru and the face's Ru, 1 bond between its N and the face's Ru and 4 bonds between its C and the face's Ru", "shortest_distances_Å": {"its Ru to the face's Ru": 2.59, "its N to the face's Ru": 2.06, "its C to the face's Ru": 2.23}, "its_most_stretched_bond": "Ru–C, by 99%", "bader_charge_of_the_bound_molecule_e": -0.42, "binding_energy_eV": {"r²SCAN+rVV10": -4.36, "rev-vdW-DF2": -3.93, "optB88-vdW": -3.88, "spread": "0.48 eV (11%)"}, "vibrations": "calculated", "desorption": {"log10_prefactor_per_second_at_250_C": 18.6, "log10_rate_constant_per_second": {"r²SCAN+rVV10": [-33.1, -23.2, -16.5], "rev-vdW-DF2": [-28.1, -19.1, -13.1], "optB88-vdW": [-27.4, -18.6, -12.6], "spread": [5.7, 4.6, 3.9]}}}, "fastest_reaction_by_r²SCAN+rVV10_at_250_C": {"equation": "Ru(EtCp)(NC₄H₄) → C₁₁H₁₂NRu* + H*, by C–H scission", "doubts": ["Some of these results are doubtful; see the notes after them."], "sort": "scission of one of its C–H bonds", "lengths_at_its_top_Å": {"C–H, parting": 1.48}, "bader_charge_of_the_gas's_atoms_at_its_end_e": -0.92, "reaction_energy_eV": {"r²SCAN+rVV10": -4.1, "rev-vdW-DF2": -3.65, "optB88-vdW": -3.49, "spread": "0.61 eV (15%)"}, "vibrations": "calculated and estimated", "log10_prefactor_per_second_at_250_C": 13.3, "notes_on_the_results": {"doubts": ["By r²SCAN+rVV10 at 250 °C its H could return within a second, so its rate holds only if that H is carried off.", "On its path the molecule comes near its periodic image, so the values include that contact."]}}, "other_reactions": [{"equation": "Ru(EtCp)(NC₄H₄) → Ru(EtCp)* + NC₄H₄*", "doubts": ["Some of these results are doubtful; see the notes after them."], "r²SCAN+rVV10": {"reaction_energy_eV": -3.98}, "notes_on_the_results": {"doubts": ["At 250 °C its product mostly falls back.", "One of its bonds parts where no saddle was located, so its saddle is that of another stage.", "On its path the molecule comes near its periodic image, so the values include that contact."]}}], "notes_on_the_results": {"doubts": ["The bound molecule comes within 2.4 Å of its periodic image, so its energy includes that contact.", "The bound molecule has a bond far longer than in the gas (Ru–C, by 99%), so it's only loosely called whole. Its binding, and the barriers that count from it, are those of a molecule that has already opened or partly come apart."]}}, "Ta₂O₅": {"cell": "1.27 nm², 102 atoms before the gas, 1×1 k-points and 540 eV", "whole_molecule": {"held_by": "1 bond between its N and the face's Ta", "shortest_distances_Å": {"its N to the face's Ta": 2.36}, "bader_charge_of_the_bound_molecule_e": 0.11, "binding_energy_eV": {"r²SCAN+rVV10": -1.96, "rev-vdW-DF2": -1.77, "optB88-vdW": -2.13, "HSE06-D3(BJ)": -2.18, "ωB97M-V": -2.09, "spread": "0.41 eV (21%)"}, "vibrations": "calculated", "desorption": {"log10_prefactor_per_second_at_250_C": 18.7, "log10_rate_constant_per_second": {"r²SCAN+rVV10": [-3.1, 1.1, 3.9], "rev-vdW-DF2": [-0.9, 2.9, 5.4], "optB88-vdW": [-5.2, -0.6, 2.5], "HSE06-D3(BJ)": [-5.8, -1.1, 2.1], "ωB97M-V": [-4.7, -0.2, 2.8], "spread": [4.9, 4.0, 3.3]}}}, "fastest_reaction_by_r²SCAN+rVV10_at_250_C": {"equation": "O–H* + Ru(EtCp)(NC₄H₄) → O–Ru(EtCp)* + pyrrole", "doubts": ["Some of these results are doubtful; see the notes after them."], "sort": "exchange of its NC₄H₄ with the face's O–H", "lengths_at_its_top_Å": {"O–H, parting": 1.68, "H–N, forming": 1.04, "Ru–O, forming": 2.69}, "reaction_energy_with_the_by_product_in_the_gas_eV": {"r²SCAN+rVV10": -0.05, "rev-vdW-DF2": 0.06, "optB88-vdW": -0.22, "HSE06-D3(BJ)": -0.07, "ωB97M-V": 0.03, "spread": "0.28 eV"}, "the_same_with_the_product_settled_to_a_lower_form_which_the_rates_do_not_use_eV": {"r²SCAN+rVV10": -0.3, "rev-vdW-DF2": -0.19, "optB88-vdW": -0.51, "HSE06-D3(BJ)": -0.45, "ωB97M-V": -0.26, "spread": "0.32 eV (107%)"}, "desorption_barrier_of_the_by_product_eV": {"r²SCAN+rVV10": 1.03, "rev-vdW-DF2": 1.01, "optB88-vdW": 1.1, "HSE06-D3(BJ)": 1.02, "ωB97M-V": 0.99, "spread": "0.11 eV (11%)"}, "vibrations": "calculated", "log10_prefactor_per_second_at_250_C": 13.0, "notes_on_the_results": {"doubts": ["Its rate has the by-product leave before the product takes its settled form. If the two go together, the reaction may last more readily than its rate says, by up to 1.1 decades in r²SCAN+rVV10 at 250 °C.", "A path with a saddle 0.26 eV lower was passed over, for its poorer product or its other stages."]}}, "other_reactions": [{"equation": "Ru(EtCp)(NC₄H₄) → RuC₁₁H₁₃N(H)*, with what it took from the face in brackets", "r²SCAN+rVV10": {"reaction_energy_eV": -1.74}, "notes_on_the_results": {"doubts": ["No barrier was found.", "At 250 °C its product mostly falls back."]}}, {"equation": "O–H* + Ru(EtCp)(NC₄H₄) → O–Ru(NC₄H₄)* + EtCpH", "r²SCAN+rVV10": {"reaction_energy_with_the_by_product_in_the_gas_eV": 1.14}}]}}, "co_reactant_on_the_clean_surface": {"Ru(0001)": {"cell": "1.01 nm², 64 atoms before the gas, 3×3 k-points and 510 eV", "doubts": ["Some of these results are doubtful; see the notes after them."], "whole_molecule": {"held_by": "2 bonds between its H and the face's Ru", "shortest_distances_Å": {"its H to the face's Ru": 1.7}, "its_most_stretched_bond": "H–H, by 28%", "bader_charge_of_the_bound_molecule_e": -0.07, "binding_energy_eV": {"r²SCAN+rVV10": -0.68, "rev-vdW-DF2": -0.51, "optB88-vdW": -0.43, "spread": "0.25 eV (37%)"}, "vibrations": "calculated", "desorption": {"log10_prefactor_per_second_at_250_C": 14.7, "log10_rate_constant_per_second": {"r²SCAN+rVV10": [7.1, 8.5, 9.5], "rev-vdW-DF2": [9.1, 10.2, 10.9], "optB88-vdW": [10.1, 11.0, 11.6], "spread": [3.0, 2.5, 2.1]}}}, "fastest_reaction_by_r²SCAN+rVV10_at_250_C": {"equation": "H₂ → H* + H*", "doubts": ["Some of these results are doubtful; see the notes after them."], "sort": "scission of its H–H bond", "lengths_at_its_top_Å": {"H–H, parting": 1.17}, "bader_charge_of_the_gas's_atoms_at_its_end_e": -0.56, "barrier_eV": {"r²SCAN+rVV10": 0.02, "rev-vdW-DF2": 0.03, "optB88-vdW": 0.04, "spread": "0.02 eV"}, "top_eV": {"r²SCAN+rVV10": -0.66, "rev-vdW-DF2": -0.48, "optB88-vdW": -0.38, "spread": "0.28 eV (42%)"}, "reaction_energy_eV": {"r²SCAN+rVV10": -1.38, "rev-vdW-DF2": -1.17, "optB88-vdW": -1.04, "spread": "0.34 eV (25%)"}, "vibrations": "calculated", "notes_on_the_results": {"doubts": ["By r²SCAN+rVV10 at 250 °C its H could return within a second, so its rate holds only if that H is carried off."]}}, "log10_rate_of_the_fastest_reaction_per_site_per_second": {"r²SCAN+rVV10": [6.3, 6.2, 6.2], "rev-vdW-DF2": [6.3, 6.2, 6.2], "optB88-vdW": [6.3, 6.2, 6.2], "spread": [0.0, 0.0, 0.0]}, "notes_on_the_results": {"doubts": ["The bound molecule has a bond far longer than in the gas (H–H, by 28%), so it's only loosely called whole."]}}}, "co_reactant_on_what_the_precursor_leaves_at_250_C": {"Ta₂O₅": {"the_fragment": "It's the product of O–H* + Ru(EtCp)(NC₄H₄) → O–Ru(EtCp)* + pyrrole. The fragment is taken as given. By r²SCAN+rVV10 at 250 °C and 10 Pa it forms at 10^0.1 s⁻¹ for each site. That first reaction has doubts of its own. An atom that is called the face's may be the fragment's.", "cell": "1.27 nm², 118 atoms before the gas, 1×1 k-points and 540 eV", "whole_molecule": {"held_by": "2 bonds between its H and the face's Ru", "shortest_distances_Å": {"its H to the face's Ru": 1.74}, "its_most_stretched_bond": "H–H, by 15%", "bader_charge_of_the_bound_molecule_e": -0.01, "binding_energy_eV": {"r²SCAN+rVV10": -0.41, "rev-vdW-DF2": -0.31, "optB88-vdW": -0.3, "HSE06-D3(BJ)": -0.38, "ωB97M-V": -0.45, "spread": "0.15 eV (37%)"}, "vibrations": "calculated", "desorption": {"log10_prefactor_per_second_at_250_C": 15.4, "log10_rate_constant_per_second": {"r²SCAN+rVV10": [11.7, 12.4, 12.9], "rev-vdW-DF2": [12.9, "at once", "at once"], "optB88-vdW": ["at once", "at once", "at once"], "HSE06-D3(BJ)": [12.1, 12.7, "at once"], "ωB97M-V": [11.2, 12.0, 12.5]}}}, "fastest_reaction_by_r²SCAN+rVV10_at_250_C": {"equation": "Ru(EtCp)* + H₂ → RuH* + EtCpH", "doubts": ["Some of these results are doubtful; see the notes after them."], "sort": "transfer of its hydrogen to the fragment's EtCp", "lengths_at_its_top_Å": {"H–H, parting": 2.73, "H–C, forming": 1.1, "Ru–H, forming": 1.55}, "barrier_eV": {"r²SCAN+rVV10": 1.33, "rev-vdW-DF2": 1.16, "optB88-vdW": 1.17, "HSE06-D3(BJ)": 1.43, "ωB97M-V": 1.65, "spread": "0.49 eV (37%)"}, "top_eV": {"r²SCAN+rVV10": 0.92, "rev-vdW-DF2": 0.85, "optB88-vdW": 0.87, "HSE06-D3(BJ)": 1.06, "ωB97M-V": 1.2, "spread": "0.35 eV (38%)"}, "reaction_energy_with_the_by_product_in_the_gas_eV": {"r²SCAN+rVV10": 2.08, "rev-vdW-DF2": 1.98, "optB88-vdW": 2.13, "HSE06-D3(BJ)": 2.34, "ωB97M-V": 2.25, "spread": "0.36 eV (17%)"}, "desorption_barrier_of_the_by_product_eV": {"r²SCAN+rVV10": 2.12, "rev-vdW-DF2": 2.05, "optB88-vdW": 2.2, "HSE06-D3(BJ)": 2.24, "ωB97M-V": 1.92, "spread": "0.32 eV (15%)"}, "vibrations": "calculated", "log10_prefactor_per_second_at_250_C": 12.6, "notes_on_the_results": {"doubts": ["By r²SCAN+rVV10 at 250 °C its product mostly falls back, so its rate rests on the assumed further step, and would be higher if that is quicker.", "Another proposed path, which might be lower, came to nothing in DFT."]}}, "log10_rate_of_the_fastest_reaction_per_site_per_second": {"r²SCAN+rVV10": [-11.3, -10.8, -8.1], "rev-vdW-DF2": [-10.8, -10.1, -7.2], "optB88-vdW": [-10.9, -10.6, -8.5], "HSE06-D3(BJ)": [-12.9, -12.3, -10.1], "ωB97M-V": [-15.7, -12.9, -9.4], "spread": [4.9, 2.8, 2.9]}, "other_reactions": [{"equation": "Ru(EtCp)* + H₂ → RuH(EtCp)* + H*, with that H on an atom that held the fragment", "r²SCAN+rVV10": {"top_eV": 0.92, "reaction_energy_eV": 0.43}, "notes_on_the_results": {"doubts": ["At 250 °C its product mostly falls back."]}}]}}, "comparison": {"about": "These are calculated steps on ideal slabs, and no forecast of whether or where a film grows, even where the methods agree. A rule that we built on such steps called 22 of 50 published cases of selective deposition rightly (44%), where always saying “no selectivity” gets 25. What follows comes from the same states as the rates above. The precursor's uptake is how often an empty site gains it for at least a second. Where the bound molecule stays that long, every collision is assumed to count, less any that a calculated saddle before that state turns back. Otherwise it's the collisions times the chance of its likeliest reaction that leaves its central atom there. It has a range where a product can fall back or carry that atom off, or where the whole molecule, if it ignored its neighbours, would fill most sites but leaves within a second, as the further step that uses that state up takes a second or no time. Where r²SCAN+rVV10 has a by-product leave within that second, its calculated exit is the further step, and gives no range.", "log10_of_the_precursor's_uptake_on_Ru(0001)_over_that_on_Ta₂O₅": {"r²SCAN+rVV10": [0.0, "0.0 to 1.0", "0.0 to 1.2"], "rev-vdW-DF2": [0.0, "0.0 to 2.1", "0.0 to 2.1"], "optB88-vdW": [0.0, 0.0, 0.2], "spread": [0.0, 2.1, 1.9]}, "at_250_C": "By r²SCAN+rVV10, on Ru(0001) the precursor binds by 4.4 eV and stays, and is assumed to be taken up at every collision, which is an upper limit, as any barrier on its way in is left out. On Ru(0001) its bound state already has a bond far longer than in the gas, and so is partly reacted. On Ta₂O₅ the precursor is taken up by reacting (O–H* + Ru(EtCp)(NC₄H₄) → O–Ru(EtCp)* + pyrrole), at about 10^3 s⁻¹, or at about 10^4 s⁻¹ if the whole molecule, which fills most sites but leaves within a second, is used up at once. On Ta₂O₅ that uptake is an empty site's, but most sites hold the whole molecule, and so react at about 10^0 s⁻¹. Its calculated uptake is left undecided between the two by r²SCAN+rVV10 and rev-vdW-DF2, but within tenfold on the two by optB88-vdW. It's over 1 s⁻¹ on both by all 3 methods."}}